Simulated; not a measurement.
{"formula": "AgAlSnTe4", "space_group": "I-4", "property": "Raman spectrum", "method": {"name": "harmonic modes at Γ, from force constants by displacements in r²SCAN+rVV10, and Born charges and Raman tensors by perturbation theory in r²SCAN, with Placzek's formula for a powder's areas at 532 nm and 300 K, off resonance", "program": "The DFT code, with our own scripts for the modes, their symmetries and their areas", "known_error": "In our tests on 40 insulators, half of 110 measured Raman lines were met within 1.4%, and nine in ten within 7%; the line of largest area was the one that is measured strongest in 8 of 10 crystals (whose spectra we took from memory), and no efficiency was set against a measured one."}, "notes": ["Strongest means of largest area. Widths aren't calculated, and a narrow line may stand taller.", "Only a few kinds of bond are examined in naming a mode's motion, so it may also stretch others.", "Stability away from Γ wasn't calculated.", "The values leave out spin–orbit coupling.", "The remaining notes are on the crystal's structure and ground state.", "r²SCAN+rVV10 puts Cu's and Ag's filled d levels too high, so such a compound's gap is typically 0.6 to 1.1 eV too narrow, and can close.", "With spin–orbit coupling a gap in r²SCAN+rVV10 is usually too narrow, so it needn't be nearer the real one than the gap without."], "caution": "Some of these results are doubtful; see the notes after them.", "structure": {"cell": {"a": 6.252, "c": 11.812}, "sites": [["Ag", "2a", 0, 0, 0], ["Al", "2c", 0, 0.5, 0.25], ["Sn", "2b", 0, 0, 0.5], ["Te", "8g", 0.2382, 0.2608, 0.6424]], "relaxed_in": "r²SCAN+rVV10", "starting_structure": "a calculated one, made by putting other elements into a structure from the Materials Project or the Crystallography Open Database and relaxing it with the learned potential PET-OMat"}, "values": {"lines_allowed_by_symmetry": 13, "strongest_line_cm-1": 126, "strongest_line_percent_of_area": 33, "strongest_line_efficiency_1e-9_per_cm_per_sr": 25000, "total_efficiency_1e-9_per_cm_per_sr": 74000, "lines": [{"frequency_cm-1": 43, "symmetry": "E", "area_percent_of_strongest": null, "kinetic_energy_and_motion": "Te 62%, Ag 33%"}, {"frequency_cm-1": 58, "symmetry": "B", "area_percent_of_strongest": 2, "kinetic_energy_and_motion": "Ag 40%, Te 37%, Sn 21%"}, {"frequency_cm-1": 68, "symmetry": "E", "area_percent_of_strongest": 73, "kinetic_energy_and_motion": "Te 61%, Sn 25%"}, {"frequency_cm-1": 94, "symmetry": "B", "area_percent_of_strongest": 5, "kinetic_energy_and_motion": "Te 89%"}, {"frequency_cm-1": 97, "symmetry": "A", "area_percent_of_strongest": 29, "kinetic_energy_and_motion": "Te 100%"}, {"frequency_cm-1": 121, "symmetry": "E", "area_percent_of_strongest": 4, "kinetic_energy_and_motion": "Te 55%, Ag 43%"}, {"frequency_cm-1": 126, "symmetry": "A", "area_percent_of_strongest": 100, "kinetic_energy_and_motion": "Te 100%"}, {"frequency_cm-1": 129, "symmetry": "B", "area_percent_of_strongest": 16, "kinetic_energy_and_motion": "Te 50%, Ag 43%"}, {"frequency_cm-1": 141, "symmetry": "A", "area_percent_of_strongest": 56, "kinetic_energy_and_motion": "Te 100%"}, {"frequency_cm-1": 180, "symmetry": "E", "area_percent_of_strongest": 7, "kinetic_energy_and_motion": "Sn 55%, Te 45%; stretches Sn–Te"}, {"frequency_cm-1": 192, "symmetry": "B", "area_percent_of_strongest": 3, "kinetic_energy_and_motion": "Sn 53%, Te 46%; stretches Sn–Te"}, {"frequency_cm-1": 260, "symmetry": "B", "area_percent_of_strongest": "<1", "kinetic_energy_and_motion": "Al 87%; stretches Al–Te"}, {"frequency_cm-1": 315, "symmetry": "E", "area_percent_of_strongest": 4, "kinetic_energy_and_motion": "Al 89%; stretches Al–Te"}], "optical_modes_by_where_symmetry_allows_them": {"Raman": "3A", "Raman and infrared": "5B + 5E"}, "mean_electronic_permittivity": 9.63}, "ground_state": {"method": "r²SCAN+rVV10", "program": "dft", "energy_above_hull_meV_per_atom": 8, "magnetic_order": "none"}, "notes_on_the_results": {"notes": ["Its lines under 50 cm⁻¹ aren't counted among the strongest, in the shares or in the efficiencies. They lie close to the laser's own line, and their areas go nearly as the inverse square of an unsure frequency. As calculated, and in percent of the strongest line above 50 cm⁻¹, the area is 72 at 43 cm⁻¹.", "The line at 68 cm⁻¹ is 73% as strong as the strongest, so the calculation's error could make them change places.", "In the vibration at 126 cm⁻¹, with the largest move of an atom taken as 0.1 Å, the first-order changes of length include +0.05 Å for Al–Te (2.64 Å long), +0.06 Å for Sn–Te (2.78 Å long) and −0.08 Å for Ag–Te (2.78 Å long).", "With a least direct gap of only 1.21 eV in r²SCAN+rVV10, the Raman strengths are rough, and in our test a gap of 1.2 eV gave ZnO the wrong strongest line. They grow fast as a gap narrows, so any error in the gap shows in them, and a laser of 2.33 eV that is near the real gap, or above it, gives other strengths, by resonance.", "Polar modes are given at their transverse frequencies, with only the Raman area that is scattered within about 15 cm⁻¹ of those. Their longitudinal and oblique waves scatter at other frequencies, up to 324 cm⁻¹, and are left out of the lines, the total and the shares."]}, "run_times": {"this_property": ["r²SCAN+rVV10 finite-difference Γ-point phonons with their ground state (7 atoms, 5×5×5 k-mesh): 68 s on 16 vCPUs (AMD EPYC).", "r²SCAN DFPT permittivity and Born charges with their ground state (7 atoms, 5×5×5 k-mesh, 7×7×7 k-mesh for the density and further k-points of its own for the field's response): 50 s on 16 vCPUs (AMD EPYC).", "r²SCAN DFPT Raman tensors and χ⁽²⁾ with their ground state (7 atoms, 4×4×4 k-mesh, 8×8×8 k-mesh for the density and further k-points of its own for the field's response): 10 min on 16 vCPUs (AMD EPYC).", "Together these used 3.3 vCPU-hours."]}}